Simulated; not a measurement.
{"formula": "Fr4KF5", "space_group": "I4/m", "property": "relaxed structure and formation energy", "method": {"name": "r²SCAN", "program": "dft", "known_error": "On oxides and halides in our tests, it missed measured formation enthalpies by 0.07 eV per atom and volumes by 1% on average."}, "notes": ["A learned potential took the relaxation's first steps, and DFT finished it. No distortion of lower symmetry was looked for, except any that an order of spins or orbitals brings, so the crystal may be unstable against one.", "The values with spin–orbit coupling rest on a further run, with no atom moved. All the others leave it out.", "The hull is built from a list of measured and predicted phases of these elements, in the same method. Most of those were relaxed by a learned potential and then loosely by DFT, which in a few left the potential's cell as it was.", "A label such as F1 counts that element's sites, in the structure's order.", "The formation energy is relative to bcc Fr (a calculated form, as the solid has never been made), bcc K and F₂ molecules.", "Our list of phases has no other structure of this formula, so none was compared.", "Nearly all the compounds of Fr from which the hull is built are copies of like elements' compounds, so a missing competing phase is likelier than usual.", "Francium has no stable isotope, so this crystal is radioactive.", "The gap of a halide in r²SCAN is typically 25 to 35% too narrow, by our tests.", "With spin–orbit coupling a gap in r²SCAN is usually too narrow, so it needn't be nearer the real one than the gap without."], "structure": {"cell": {"a": 9.494, "c": 6.035}, "sites": [["Fr", "8h", 0.2015, 0.4024, 0], ["K", "2a", 0, 0, 0], ["F", "2b", 0, 0, 0.5], ["F", "8h", 0.0921, 0.7298, 0]], "relaxed_in": "r²SCAN", "before_relaxation": {"source": "a guess, made by putting other elements into another crystal's structure, with its cell estimated from like compounds, by learned potentials and a fit to DFT's volumes", "space_group": "I4/m", "cell": {"a": 9.552, "c": 6.048}, "sites": [["Fr", "8h", 0.2026, 0.4012, 0], ["K", "2a", 0, 0, 0], ["F", "2b", 0, 0, 0.5], ["F", "8h", 0.0907, 0.7243, 0]]}}, "values": {"formation_energy_eV_per_atom": -2.772, "energy_above_hull_meV_per_atom": 22, "band_gap_eV": 5.33, "gap_is_direct": false, "least_direct_gap_eV": 5.42, "density_g_per_cm3": 6.27, "volume_Å3_per_atom": 27.2, "magnetic_order": "none", "formation_energy_with_spin_orbit_eV_per_atom": -2.776, "band_gap_with_spin_orbit_eV": 5.17, "least_direct_gap_with_spin_orbit_eV": 5.26, "dimensions_of_bonding": 3, "is_polar": false, "nearest_neighbours_Å": {"K–F": 2.71, "Fr–F": 2.98}, "neighbours": {"Fr": "6 F at 2.98 to 3.28 Å [FrF₆ octahedron, angles 78 to 96°]", "K": "6 F (4 at 2.71 and 2 at 3.02 Å) [KF₆ octahedron, uneven bonds]", "F1": "4 Fr at 2.98 Å and 2 K at 3.02 Å", "F2": "1 K at 2.71 Å and 5 Fr at 3.02 to 3.28 Å"}, "lowest_mixture_of_other_formulas": [{"formula": "FrF", "space_group": "Fm-3m", "share_of_atoms": 0.8, "formation_energy_eV_per_atom": -2.761, "structure_is_by_analogy": true}, {"formula": "KF", "space_group": "Fm-3m", "share_of_atoms": 0.2, "formation_energy_eV_per_atom": -2.929, "structure_is_from": "the Materials Project"}], "energy_above_that_mixture_meV_per_atom": 22}, "notes_on_the_results": {"notes": ["The relaxed crystal is itself among the listed phases, one built by analogy with a form of Cs₄KF₅.", "No moments survive from a start with parallel spins.", "The band gap is indirect, from the zone-boundary point k = (1, 0, 0) to Γ. The least direct gap lies at Γ. Here k is in the reciprocal axes of the conventional cell."]}, "run_times": {"relaxation_and_ground_state": ["The learned potential PET-MAD, first guess at the structure, which DFT may not use (10 atoms): 13 s on 4 vCPUs (Intel Xeon).", "r²SCAN single point, 3 runs (10 atoms): from 12 s (32 k-points) to 31 s (32 k-points, spin-polarised) on 4 vCPUs (Intel Xeon), summing to 65 s.", "r²SCAN relaxation (10 atoms, 32 k-points, 6 steps): 61 s on 4 vCPUs (Intel Xeon).", "r²SCAN single point with band energies, 2 runs (10 atoms, 32 k-points): 13 s (bands at 6 k-points) and 24 s (bands at 45 k-points) on 4 vCPUs (Intel Xeon).", "r²SCAN+SOC single point with band energies, 2 runs (10 atoms, 32 k-points): 26 s (bands at 9 k-points) and 2.5 min (with a search for the band edges over many further k-points) on 16 vCPUs (Intel Xeon).", "Together these used 59 vCPU-minutes."]}}